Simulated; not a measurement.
{"formula": "MoTeO6", "space_group": "R-3", "property": "large polarons", "method": {"name": "r²SCAN, by Fröhlich's model and Feynman's solution of it, from the band masses, the Born charges and the vibrations at Γ", "program": "dft", "known_error": "In our tests on six simple semiconductors and halides, the electrons' coupling lay within 20% of the value that follows from measurements in five (listed by Devreese, arXiv:cond-mat/0004497) and was half of it in CuCl (whose measured phonon we took from memory), and holes, edges of d or f bands and compounds of Pb, Bi or Po weren't tested."}, "notes": ["Spin–orbit coupling is left out. Where an edge is made of the levels of Te, other than s levels, it can change that carrier's mass severalfold, and the other values change with the mass.", "Masses are in electron masses, at the polar phonons' energy from each band edge, and α is the Fröhlich coupling. The model leaves out short-range forces, which can trap a carrier whatever its α.", "Here k is in the reciprocal vectors of the cell that is given.", "The remaining notes are on the crystal's structure and ground state.", "The gap in r²SCAN is typically 20 to 30% too narrow, by our tests."], "caution": "Some of these results are doubtful; see the notes after them.", "structure": {"cell": {"a": 5.05, "c": 13.12}, "sites": [["Mo", "3a", 0, 0, 0], ["Te", "3b", 0, 0, 0.5], ["O", "18f", -0.0002, 0.3927, 0.2506]], "relaxed_in": "r²SCAN", "starting_structure": "a calculated one from the Alexandria database"}, "values": {"electron_frohlich_coupling": 1.65, "electron_polaron_binding_meV": 133, "electron_polaron_mass_m_e": 1.0, "hole_frohlich_coupling": 3.81, "hole_polaron_binding_meV": 319, "hole_polaron_mass_m_e": 9.7, "mean_longitudinal_polar_phonon_meV": 79}, "ground_state": {"method": "r²SCAN", "program": "dft", "energy_above_hull_meV_per_atom": 56, "magnetic_order": "none"}, "notes_on_the_results": {"notes": ["ε∞ is 6.30 and ε₀ is 53.9, and 1/ε∞ − 1/ε₀, as a mean over directions, is 0.140. The longitudinal polar modes that screen most lie between 41 and 111 meV.", "Electrons, at the zone-boundary point k = (0, 0.5, 1): the conductivity mass is 0.76, and α uses ⟨√m⟩² = 0.77. Summed over the polar modes, α is 1.65, and with a mean phonon of 79 meV the length √(ħ/2mω) is 7.9 Å. The polaron is bound by 133 meV, and its mass is 1.0.", "Holes, at Γ: the conductivity mass is 3.9, and α uses ⟨√m⟩² = 4.1, over 2 bands. Summed over the polar modes, α is 3.81, and with a mean phonon of 79 meV the length √(ħ/2mω) is 3.4 Å. The polaron is bound by 319 meV, and its mass is 9.7. The bands' mixing, which is left out, would make the polaron heavier. By direction and band, the masses run from about 2.2 to 10 or more, so one mass stands for them only roughly. So heavy a carrier, with so short a length, may really be a small polaron, which this model doesn't describe."]}, "run_times": {"this_property": ["r²SCAN DFPT Γ-point phonons, permittivity and Born charges with their ground state (8 atoms, 162 k-points, further k-points of its own for the field's response): 69 s on 16 vCPUs (Intel Xeon).", "r²SCAN single point with band energies, 2 runs (8 atoms, 98 k-points): 8 s (bands at 77 k-points) and 13 s (bands at 189 k-points) on 4 vCPUs (Intel Xeon).", "Together these used 20 vCPU-minutes."]}}